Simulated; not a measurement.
{"formula": "Cu2BeSiSe4", "space_group": "I-42m", "property": "doping limits", "method": {"name": "r²SCAN supercells of the charged native defects, at one k-point, corrected for their size, and set against HSE06's band edges", "program": "VASP 6.6.1, with our DFT code for the band edges and the permittivity, and pydefect 0.10.1 for the correction", "known_error": "Where two crystals' limits differed by 0.75 eV or more, the one with the lower value had reached the higher measured carrier density in 26 of 26 p-type pairs, mostly against three oxides, and 36 of 47 n-type ones, and in wide gaps the limits can be too hopeful by 0.7 eV or more."}, "notes": ["The limits are from vacancies of Cu, Be, Si and Se; the vacancy of a whole SiSe₄ ion; interstitial Cu, Be, Si and Se; the antisites Se on Cu, Se on Be, Se on Si, Cu on Se, Be on Se, Be on Cu, Si on Cu, Si on Be, Cu on Be, Cu on Si, Be on Si and Si on Se. Net charges are in brackets, with any spin. With its electrons paired, each is taken at its usual charges, or, if it has none, at growing charges of both signs, up to one that is too great for it, and beyond 4 only as far as its ions' full charges lead. Unpaired electrons are tried where one of those states has a level for them. A listed state needn't be the defect's stable one anywhere in the gap, and at a high charge may include carriers that the host traps beside it. No molecular ion was calculated as an interstitial. The supercell has 48 atoms, and its images lie 10.1 Å apart. There, at one mean-value k-point, away from Γ, VASP relaxed 63 defect structures with PBEsol, and then, with r²SCAN, each defect's best at each charge that it held. A relaxation stops, often at its first step in the second functional, once it is predicted to gain under 4 meV more in the first or 8 meV in the second, and that gain is counted. One that runs out of steps may have up to 50 meV left. The size correction (after Kumagai and Oba) uses a static permittivity of 9.5 to 10.0 by axis.", "A limit is the Fermi level at which the first of these native defects costs nothing, and says nothing of whether a dopant dissolves or is shallow.", "The remaining notes are on the crystal's structure and ground state.", "Another structure of this formula, one from our own calculations in space group I-4, lies 34 meV per atom below the crystal.", "r²SCAN puts Cu's and Ag's filled d levels too high, so such a compound's gap is typically 0.6 to 1.1 eV too narrow, and can close."], "structure": {"cell": {"a": 5.312, "c": 11.176}, "sites": [["Cu", "4d", 0, 0.5, 0.25], ["Be", "2a", 0, 0, 0], ["Si", "2b", 0, 0, 0.5], ["Se", "8i", 0.247, 0.247, 0.1187]], "relaxed_in": "r²SCAN", "starting_structure": "a calculated one, made by putting other elements into a structure from the Materials Project or the Crystallography Open Database and relaxing it with the learned potential PET-OMat"}, "values": {"host_band_gap_eV": 1.7, "p_type_limit_above_valence_band_eV": -0.09, "n_type_limit_below_conduction_band_eV": 1.33, "growth_for_these_limits": "the only one that competing phases leave"}, "ground_state": {"method": "r²SCAN", "program": "our DFT code", "energy_above_hull_meV_per_atom": 37, "magnetic_order": "none"}, "notes_on_the_results": {"notes": ["Aligned by the mean electrostatic potential, HSE06's valence-band top lies 0.59 eV below r²SCAN's, and its conduction-band bottom 0.11 eV above r²SCAN's, whose gap is 1.00 eV with the supercell's settings. The chemical potentials are bounded by the crystal's competing phases, calculated in our DFT code with r²SCAN at 0 K. Any lower form of its own formula is ignored. These energies put the crystal 37 meV per atom above its competing phases of other formulas, so it is taken as level with them, which narrows the chemical potentials' range or fixes them.", "p-type limit: −0.09 eV, counted from the valence-band top into the gap, and so inside the band. Only with the Fermi level there would Be on Cu (+) cost nothing. By HSE06's edges that is too near the edge to tell whether p-type doping is hindered. This is with chemical potentials, counted from the elements at 0 K, of −0.02 eV for Cu, −1.25 eV for Be, −0.33 eV for Si and −0.62 eV for Se, in equilibrium with solid BeSe from the Materials Project, solid Cu₄Si from our own calculations, solid Cu₃SiSe₄ from OQMD and solid SiSe₂ (structure by analogy). The limit depends on how stable solid Cu₄Si, solid Cu₃SiSe₄ and solid SiSe₂ really are, for which only a predicted structure was used.", "In that growth, with the Fermi level at the valence-band top, the formation energies, in the order in which the donors would pin it, are 0.09 eV for Be on Cu (+), 0.71 eV for Si on Be (2+), 1.85 eV for Si on Cu (3+), 0.96 eV for interstitial Cu (+), 2.22 eV for Si on Cu (2+, spin 1/2), 2.32 eV for interstitial Be (2+), 1.40 eV for Si on Be (+, spin 1/2), 2.82 eV for interstitial Si (2+), 2.26 eV for Cu on Se (+), 2.85 eV for Se on Cu (+), 3.00 eV for interstitial Be (+, spin 1/2) and 3.21 eV for interstitial Si (+, spin 1/2). For the SiSe₄ vacancy (4+) there is only a rough estimate from PBEsol, by which it would pin the Fermi level later. Be on Cu (+) has 4 Se at 2.28 Å, where Cu had 4 Se at 2.38 Å.", "n-type limit: 1.33 eV, counted from the conduction-band bottom into the gap. With the Fermi level there, Cu on Be (−) costs nothing. This is in the same growth. The limit depends on how stable solid Cu₄Si, solid Cu₃SiSe₄ and solid SiSe₂ really are, for which only a predicted structure was used.", "In that growth, with the Fermi level at the conduction-band bottom, the formation energies, in the order in which the acceptors would pin it, are −1.33 eV for Cu on Be (−), −1.03 eV for the Cu vacancy (−), −1.74 eV for the Be vacancy (2−), −1.32 eV for Be on Si (2−), −0.92 eV for Cu on Si (2−, spin 1/2), −0.97 eV for Cu on Si (3−), −0.12 eV for Be on Si (−, spin 1/2), 0.31 eV for the Si vacancy (4−), 0.70 eV for the Si vacancy (3−, spin 1/2), 0.92 eV for the Se vacancy (2−), 2.22 eV for Cu on Se (3−), 1.90 eV for Si on Se (2−), 2.32 eV for Cu on Se (2−, spin 1/2), 3.83 eV for interstitial Se (3−, spin 1/2), 1.43 eV for Si on Se (−, spin 1/2), 3.01 eV for interstitial Se (2−), 3.51 eV for Be on Se (2−), 1.84 eV for the Se vacancy (−, spin 1/2), 1.93 eV for Cu on Se (−), 3.12 eV for interstitial Se (−, spin 1/2) and 3.39 eV for Be on Se (−, spin 1/2). Where a defect costs more at a greater charge, by these energies it never takes that charge with the Fermi level in the gap. For Be on Se (4−) there is only a rough estimate from PBEsol, by which it would pin the Fermi level later. Cu on Be (−) has 4 Se at 2.41 Å, where Be had 4 Se at 2.28 Å.", "The Se vacancy (2+), the Se vacancy (+), interstitial Si (4+), interstitial Si (3+), Se on Cu (3+), Se on Cu (2+), Se on Be (4+), Se on Be (2+), Se on Be (3+), Se on Be (+), Se on Si (2+), Se on Si (+), Cu on Se (3+), Cu on Se (2+), Be on Se (2+) and Be on Se (+) are left out, since each doesn't hold that charge here, and takes electrons from the valence band or from distant atoms. Whether a defect holds a charge was tested only in PBEsol or r²SCAN, so a state that is left out might be held with the Fermi level between r²SCAN's band edge and HSE06's. The p-type limit lies beyond r²SCAN's own band edge, so such a state could pin the Fermi level sooner. A hole or an electron in a wide orbital that is made of a band's own states is taken to move with that band's edge from r²SCAN to HSE06. The formation energies above include that change, which is 0.59 eV for the Se vacancy (−, spin 1/2), 0.59 eV for the Si vacancy (3−, spin 1/2), 0.11 eV for interstitial Se (3−, spin 1/2), 0.59 eV for Be on Si (−, spin 1/2) and 0.21 eV for Si on Se (2−)."]}, "run_times": {"this_property": ["Our DFT code, r²SCAN single point (8 atoms, 75 k-points): 9 s on 4 vCPUs (AMD EPYC).", "Our DFT code, HSE06 single point with band energies (8 atoms, 5×5×5 k-mesh, bands at 5 k-points): 1.8 min on 16 vCPUs (AMD EPYC).", "Our DFT code, r²SCAN single point with band energies (8 atoms, 147 k-points, bands at 4 k-points): 9 s on 4 vCPUs (AMD EPYC).", "Our DFT code, r²SCAN DFPT Γ-point phonons, permittivity and Born charges with their ground state (8 atoms, 147 k-points, 9×9×9 k-mesh for the density and further k-points of its own for the field's response): 55 s on 16 vCPUs (AMD EPYC).", "pydefect, finite-size charge corrections, 96 runs: 1 to 3 s each on 4 vCPUs, summing to 3.2 min.", "Its runs, timed or not, include those on the perfect crystal, and any on an element, but not those behind its hull of competing phases."]}}